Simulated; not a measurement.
{"material": "amorphous Si₆₉Al₃₁ oxynitride with 40% N", "family": "silicate glasses and oxynitrides", "design": {"base": "Si", "second": "Al", "second_percent": 31, "third": null, "third_percent": 0, "fourth": null, "fourth_percent": 0, "nitrogen": 40}, "nominal_atomic_percent": {"Al": 12.22, "N": 24.24, "O": 36.35, "Si": 27.19}, "method": "One cell of this glass, which learned potentials quenched from the melt and DFT then relaxed. One cell's values scatter about the glass's. Springs kept the hot anions from pairing. So fast a quench leaves more disorder than a real glass has, and the composition may really crystallise or unmix. VASP then calculated the cells in r²SCAN+rVV10 at one k-point, without spin. A learned potential proposes how the ions follow a strain or a field, and directions in which it slides are pinned. That can leave one cell's modulus a fifth too high. The moduli are Voigt's averages, an upper bound. Neighbours are counted within 1.32 times the cation's usual distance to its three nearest anions, and their means are over the cations. The mean bond length averages each kind of bond's median. The formation energy is from the elements' crystals and molecules, with no correction. The electrons' responses are plain r²SCAN's. The spectrum is of independent electrons on a finer mesh, with the empty bands raised by HSE06's shift. Tauc's line is fitted where α is 30,000 to 200,000 per cm, and no gap is given where it ends well below the cells' lowest transitions. The index is at 633 nm, from ε∞ in a finite field, with that spectrum's dispersion.", "check_against_measurements": {"summary": "Against measurements on dense films and bulk glasses of oxides and oxynitrides, this method's mean error, and its root-mean-square error in a change, were: density 1% low and 5% (45 cases); Young's modulus 18% low and 21% (29 cases); index 1% high and 3% (34 cases); dielectric constant κ 3% low and 37% (76 cases); Tauc gap 13% low and 23% (31 cases, and 1 with no value). Over amorphous materials of all sorts, they were 1% high and 2% for 50 bond lengths, and 1% high and 13% for 53 coordination numbers. No formation energy or thermal conductivity was compared.", "properties": {"density": {"bar": "met", "least_change_taken_as_resolved": "12%"}, "Young's modulus": {"bar": "missed, with an error in a change of 21% (23% among films), against a bar of 11% and 64% for predicting no change", "least_change_taken_as_resolved": "26%"}, "refractive index": {"bar": "missed, with an error in a change of 4.1% among films, against a bar of 3.5% and 19% for predicting no change", "least_change_taken_as_resolved": "7%"}, "dielectric constant κ": {"bar": "missed, with an error in a change of 37% (45% among films), against a bar of 15% and 90% for predicting no change", "least_change_taken_as_resolved": "57%"}, "Tauc gap": {"bar": "missed, with an error in a change of 23%, against a bar of 9% and 39% for predicting no change", "least_change_taken_as_resolved": "26%"}, "mean bond length": {"bar": "missed, with an error in a change of 2.7% among films, against a bar of 2% and 22% for predicting no change", "least_change_taken_as_resolved": "4%"}, "mean coordination number": {"bar": "missed, with an error in a change of 13% (15% among films), against a bar of 10% and 69% for predicting no change", "least_change_taken_as_resolved": "17%"}}}, "atoms_in_the_cell": {"Al": 12, "N": 24, "O": 36, "Si": 27}, "density_g_per_cm3": 2.853, "youngs_modulus_gpa": 148.936, "mean_coordination": 4.077, "mean_bond_length_angstrom": 1.732, "formation_energy_ev_per_atom": -2.164, "bulk_modulus_gpa": 96.022, "shear_modulus_gpa": 59.983, "failures": [], "structure_from_the_learned_potential": {"cubic_cell_side_angstrom": 10.553, "positions_angstrom": {"Al": [[9.983, 7.13, 8.92], [1.912, 0.067, 6.58], [0.277, 9.889, 2.334], [3.363, 6.353, 5.512], [8.184, 5.058, 9.832], [9.783, 8.327, 6.046], [4.801, 7.173, 0.245], [3.722, 9.765, 9.254], [5.294, 0.205, 2.631], [8.056, 2.123, 8.886], [8.037, 3.099, 5.056], [7.038, 3.121, 0.683]], "N": [[4.195, 1.311, 1.764], [4.33, 1.086, 6.974], [10.306, 0.652, 3.529], [3.927, 4.05, 3.237], [6.662, 3.954, 9.671], [3.545, 7.734, 4.409], [5.471, 9.955, 8.719], [5.977, 7.269, 9.398], [10.384, 3.078, 1.52], [5.623, 7.382, 1.908], [6.362, 8.374, 4.089], [8.627, 9.325, 5.103], [0.133, 10.141, 6.363], [6.713, 7.965, 7.071], [1.276, 7.155, 9.065], [1.42, 0.756, 1.341], [3.06, 3.228, 0.8], [2.801, 0.025, 4.983], [3.194, 0.924, 9.619], [3.34, 8.302, 10.368], [9.613, 10.373, 0.916], [9.848, 6.513, 5.777], [2.026, 5.098, 4.99], [6.869, 10.014, 1.842]], "O": [[4.152, 5.288, 10.005], [9.04, 0.755, 8.348], [6.671, 1.831, 7.93], [2.337, 6.078, 0.907], [9.211, 6.58, 10.468], [5.632, 5.222, 7.693], [10.114, 5.737, 2.264], [3.985, 3.294, 8.505], [0.526, 7.948, 1.034], [1.495, 2.706, 3.57], [1.743, 7.087, 6.46], [1.905, 1.654, 7.356], [6.491, 10.373, 6.2], [8.814, 5.902, 8.277], [1.355, 8.93, 3.314], [8.712, 1.57, 5.489], [3.907, 7.014, 7.412], [8.23, 4.133, 6.449], [7.634, 1.499, 0.081], [0.253, 4.667, 7.043], [6.353, 3.293, 4.708], [9.532, 8.525, 7.899], [5.241, 0.924, 4.222], [8.921, 3.786, 3.693], [3.639, 2.84, 5.254], [8.19, 4.444, 1.133], [2.636, 9.283, 7.743], [0.45, 1.852, 9.758], [7.777, 9.334, 9.849], [0.562, 9.99, 9.251], [5.904, 3.286, 1.883], [8.564, 7.874, 2.154], [4.089, 9.399, 2.819], [9.235, 3.555, 9.497], [1.203, 4.379, 9.929], [4.823, 5.426, 5.31]], "Si": [[9.254, 5.246, 6.829], [2.546, 3.714, 4.208], [9.521, 0.28, 5.029], [0.524, 1.851, 2.584], [2.663, 4.687, 0.097], [4.07, 1.134, 5.281], [5.177, 4.313, 8.956], [7.009, 8.97, 5.588], [5.598, 6.828, 7.766], [2.952, 1.458, 0.646], [0.825, 5.737, 5.944], [0.311, 0.442, 10.526], [4.98, 4.005, 4.617], [6.62, 8.745, 8.831], [0.083, 3.275, 10.351], [4.858, 7.93, 3.374], [2.405, 7.661, 7.877], [9.73, 7.039, 1.41], [3.306, 1.838, 8.151], [2.802, 9.227, 3.947], [7.014, 8.391, 2.443], [7.941, 10.432, 0.565], [10.046, 10.144, 8.001], [5.837, 0.541, 7.489], [9.38, 4.268, 2.27], [4.338, 2.998, 1.97], [1.894, 7.461, 0.103]]}}, "structure_relaxed_by_dft": {"cubic_cell_side_angstrom": 10.51, "positions_angstrom": {"Al": [[9.921, 7.116, 8.899], [1.901, 0.067, 6.547], [0.257, 9.838, 2.317], [3.343, 6.339, 5.507], [8.118, 5.063, 9.813], [9.736, 8.284, 6.008], [4.783, 7.098, 0.224], [3.725, 9.727, 9.207], [5.28, 0.2, 2.609], [8.026, 2.142, 8.832], [8.006, 3.079, 5.059], [7.017, 3.096, 0.694]], "N": [[4.187, 1.307, 1.745], [4.307, 1.082, 6.943], [10.25, 0.653, 3.502], [3.913, 4.051, 3.217], [6.62, 3.933, 9.65], [3.515, 7.704, 4.387], [5.472, 9.915, 8.687], [5.977, 7.207, 9.347], [10.34, 3.073, 1.507], [5.599, 7.325, 1.891], [6.323, 8.327, 4.065], [8.59, 9.276, 5.049], [0.128, 10.09, 6.324], [6.691, 7.919, 7.026], [1.26, 7.121, 9.037], [1.416, 0.758, 1.331], [3.055, 3.226, 0.795], [2.784, 0.038, 4.947], [3.184, 0.923, 9.569], [3.343, 8.259, 10.297], [9.572, 10.335, 0.904], [9.788, 6.47, 5.764], [2.016, 5.079, 4.978], [6.839, 9.962, 1.823]], "O": [[4.132, 5.289, 9.961], [8.999, 0.759, 8.316], [6.639, 1.853, 7.877], [2.331, 6.067, 0.931], [9.177, 6.55, 10.449], [5.611, 5.169, 7.638], [10.096, 5.716, 2.29], [3.929, 3.304, 8.465], [0.529, 7.934, 1.039], [1.496, 2.69, 3.552], [1.729, 7.062, 6.439], [1.878, 1.658, 7.308], [6.471, 10.323, 6.18], [8.754, 5.89, 8.262], [1.324, 8.882, 3.309], [8.674, 1.552, 5.479], [3.894, 6.969, 7.376], [8.194, 4.079, 6.474], [7.606, 1.492, 0.07], [0.257, 4.636, 7.043], [6.329, 3.281, 4.705], [9.481, 8.488, 7.855], [5.236, 0.916, 4.201], [8.901, 3.76, 3.705], [3.633, 2.843, 5.234], [8.153, 4.441, 1.147], [2.642, 9.251, 7.696], [0.459, 1.858, 9.707], [7.77, 9.273, 9.8], [0.568, 9.951, 9.2], [5.904, 3.253, 1.916], [8.537, 7.844, 2.166], [4.061, 9.357, 2.788], [9.179, 3.556, 9.46], [1.195, 4.385, 9.881], [4.818, 5.439, 5.278]], "Si": [[9.208, 5.214, 6.828], [2.536, 3.706, 4.188], [9.482, 0.271, 4.998], [0.52, 1.842, 2.563], [2.645, 4.681, 0.106], [4.059, 1.133, 5.25], [5.152, 4.286, 8.916], [6.983, 8.925, 5.552], [5.592, 6.775, 7.712], [2.942, 1.457, 0.638], [0.814, 5.709, 5.93], [0.312, 0.446, 10.475], [4.968, 4.01, 4.597], [6.606, 8.691, 8.785], [0.075, 3.277, 10.297], [4.822, 7.88, 3.348], [2.398, 7.63, 7.863], [9.705, 7.011, 1.429], [3.276, 1.837, 8.107], [2.777, 9.193, 3.924], [6.979, 8.343, 2.429], [7.911, 10.384, 0.552], [10.002, 10.106, 7.955], [5.818, 0.548, 7.461], [9.347, 4.253, 2.281], [4.33, 2.988, 1.963], [1.891, 7.441, 0.106]]}}, "run_times": ["melt and quench on the learned potential PET-MAD-S 1.6 (with VASP's single points, to correct its pressure), 6 runs (99 atoms): 6,741 to 7,685 s each on 4 vCPUs (AMD EPYC).", "r²SCAN+rVV10 relaxation in VASP, 6 runs (99 atoms): 188 to 415 s each on 16 vCPUs (AMD EPYC, Intel Xeon).", "r²SCAN response to a field in VASP, 4 runs (99 atoms): 481 to 978 s each on 16 vCPUs (AMD EPYC).", "r²SCAN+rVV10 force constants in VASP, 4 runs (99 atoms): 304 to 604 s each on 16 vCPUs (AMD EPYC, Intel Xeon).", "r²SCAN+rVV10 elastic constants in VASP, 6 runs (99 atoms): 450 to 795 s each on 16 vCPUs (AMD EPYC, Intel Xeon).", "HSE06 levels in VASP, 4 runs (99 atoms): 90 to 135 s each on 16 vCPUs (AMD EPYC).", "r²SCAN optical spectrum in VASP, 4 runs (99 atoms): 359 to 462 s each on 16 vCPUs (AMD EPYC)."]}